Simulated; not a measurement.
{"formula": "SrHfTeO6", "space_group": "P-31c", "property": "dielectric response", "method": {"name": "r²SCAN perturbation theory, at 0 K", "program": "dft", "known_error": "In our tests against measurements, in r²SCAN, electronic permittivities under 5, in transition metals' compounds, were typically 10% off (4 crystals), and static ones under 20 were 4% off (85, mostly measured at room temperature)."}, "notes": ["The indices and the reflectance, at normal incidence, hold well below the gap and above the vibrations, and the polarisability is by Clausius and Mossotti's relation. A single permittivity is a mean over directions, and the single index and the reflectance follow from the mean electronic permittivity. The principal indices are listed lowest first, and the birefringence is their spread.", "Tensors have x along a and y in the plane of a and b, and a Born tensor is that of the atom at its site's listed position, with a row for each direction of the field.", "The listed frequencies are harmonic, at Γ and transverse, with each degenerate set given once. Stability away from Γ wasn't calculated.", "The values leave out spin–orbit coupling.", "The remaining notes are on the crystal's structure and ground state.", "The gap in r²SCAN is typically 20 to 30% too narrow, by our tests."], "values": {"static_permittivity": 10.4, "electronic_permittivity": 3.34, "ionic_permittivity": 7.02, "refractive_index": 1.83, "principal_refractive_indices": [1.685, 1.896, 1.896], "birefringence": 0.211, "reflectance_below_the_gap": 0.086, "electronic_polarisability_Å3_per_formula_unit": 13.9, "static_permittivity_tensor": [[11.4, 0, 0], [0, 11.4, 0], [0, 0, 8.35]], "electronic_permittivity_tensor": [[3.6, 0, 0], [0, 3.6, 0], [0, 0, 2.84]], "born_charges_e": [{"site": "Sr", "mean": 2.67, "tensor": [[2.49, -0.04, 0], [0.04, 2.49, 0], [0, 0, 3.04]]}, {"site": "Hf", "mean": 4.59, "tensor": [[5.47, 0, 0], [0, 5.47, 0], [0, 0, 2.82]]}, {"site": "Te", "mean": 4.76, "tensor": [[5.48, 0, 0], [0, 5.48, 0], [0, 0, 3.32]]}, {"site": "O", "mean": -2.0, "tensor": [[-2.67, -0.55, 0.3], [-0.44, -1.81, -0.34], [0.24, -0.41, -1.53]]}], "infrared_active_frequencies_cm-1": [97, 110, 125, 134, 187, 243, 245, 334, 452, 511, 516, 558, 599, 645], "permittivity_that_each_adds": [0.63, 0.0, 1.08, 0.75, 0.09, 0.04, 1.43, 0.61, 1.35, 0.41, 0.27, 0.09, 0.15, 0.12], "other_optical_frequencies_cm-1": [59, 77, 111, 176, 205, 251, 253, 289, 307, 341, 461, 510, 546, 569, 648, 650, 651, 678, 688, 691], "highest_polar_longitudinal_frequency_cm-1": 714}, "structure": {"cell": {"a": 5.388, "c": 10.554}, "sites": [["Sr", "2b", 0, 0, 0], ["Hf", "2c", "1/3", "2/3", 0.25], ["Te", "2d", "2/3", "1/3", 0.25], ["O", "12i", 0.0217, 0.3886, 0.6468]], "relaxed_in": "r²SCAN", "starting_structure": "a calculated one from the Alexandria database"}, "ground_state": {"method": "r²SCAN", "program": "dft", "energy_above_hull_meV_per_atom": 12, "magnetic_order": "none"}, "notes_on_the_results": {"notes": ["Of the 7.02 that the ions add to the mean permittivity, 1.43 comes from the vibration at 245 cm⁻¹ (kinetic energy 44% Hf, 36% O and 19% Te), 1.35 from that at 452 cm⁻¹ (88% O and 11% Te) and 1.08 from that at 125 cm⁻¹ (82% Sr). The lowest vibration that adds 0.1 or more is at 97 cm⁻¹ (40% Hf, 38% Te and 20% O), and adds 0.63. The polar vibrations' mean frequency, weighted by what each adds and taken over inverse squares, is 178 cm⁻¹.", "The lowest optical vibration's kinetic energy is 47% Hf, 31% Te and 22% O, and the highest one's 100% O.", "The structure's symmetry forbids piezoelectricity."]}, "run_times": {"this_property": ["r²SCAN DFPT Γ-point phonons, permittivity and Born charges with their ground state (18 atoms, 48 k-points, further k-points of its own for the field's response): 72 s on 16 vCPUs (Intel Xeon)."]}}